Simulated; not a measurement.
{"property": "XPS core-level shifts at a defect", "host": "germanium", "formula": "Ge", "space_group": "Fd-3m", "defect": "P on a site of Ge next to an interstitial H", "symbol": "P_Ge–H_i(0)", "charge": 0, "series": ["Core-level shifts of P in germanium", "Core-level shifts of the host's atoms around a guest on a site of Ge next to an interstitial H in germanium"], "method": "Every value is calculated by DFT, and not measured, in the plane-wave PAW program VASP 6.6.1. The cell has 216 sites, on the measured lattice (at 298 K, doi:10.1107/S0021889875010965), with one mean-value k-point, a cutoff of 410 eV, a finer grid for the density than usual and the PAW files Ge_GW, H and P_GW. The Ge that gets a hole has Ge_d_GW instead, whose d shell is in the valence, both with the hole and without, but not in the relaxation or the table of atoms. The start is the lowest state of this charge in an earlier search of many sites, shapes and spins, in r²SCAN and HSE06. Its relaxation is in the meta-GGA r²SCAN, as a closed shell. That state's bonds, charges and core levels are used to choose at most three atoms, within 5.5 Å of the defect. On that structure, r²SCAN, the screened hybrid HSE06 and the GGA PBEsol give each one's binding energy as the difference of two total energies (ΔSCF), without and with a whole core hole. Its electron leaves the cell, the valence electrons relax, and the atoms and the other core electrons are held. The hole has no spin, and there is no spin–orbit coupling. Such an energy holds a constant of the PAW file, so only its shift is given, from a reference in the same supercell. Our own code aligns each cell with the perfect one by its far atoms' core levels, and takes out the potential of a charged defect's images, as Kumagai and Oba's point charges (Phys. Rev. B 89, 195205) in the crystal's calculated static permittivity. Bader charges are from critic2, with the smooth valence density summed in the whole density's basins, so they can differ from all-electron ones. The warm-ups start from neutral atoms' density, which in a charged cell draws a harmless warning from VASP's mixer (BRMIX).", "definitions": "A positive shift is to a higher binding energy. It's that between two peaks of one sample, with one Fermi level, in the limit of few defects. A defect that moves the Fermi level also moves all the peaks together, which isn't counted. A charged defect's own potential is counted, with no screening by free carriers or by a nearby defect of the other sign. The initial-state part is from the Kohn–Sham core level in the ground state, and the screening part is the rest, which is negative where the electrons screen the hole better than at the reference. The final state is the one that an SCF with a closed shell reached, and there are no satellites, widths or intensities. Few atoms lie beside a dilute defect, so a shift doesn't show that its peak could be seen. A small v is a vacancy.", "lab_check": "This method missed its lab check, whose mark was a mean miss of 25%. On 36 shifts of a host's atom with one or two known bonds changed, r²SCAN's mean miss was 0.63 eV, or 56% of the measured shifts' mean size (59% in HSE06 and 52% in PBEsol). Of the 34 that were measured at 0.3 eV or more, it gave 33 the right sign and 1 almost no shift, but it gave the smaller shift of Si–H in silicon the wrong sign. All are lines of O, C, Si, Ge or As, so no metal's line was checked, and none was measured at a lone defect in a bulk crystal. They are of the same bond at a surface, at an interface or in a film, where its strain, screening and charge differ. Our shift was too large in 13 of the 14 where our defect was charged (mostly O–H), and too small in 15 of the 22 where it was neutral. On 6 shifts between two forms of a guest, mostly in heavily doped or implanted samples, r²SCAN's mean miss was 2.55 eV (89%), with every sign right. Most of that miss is from two shifts in SiO₂ between forms of opposite charge, which it made about 2.5 times too large.", "known_error": "In our tests in r²SCAN, a cell about twice as large moved 35 shifts at 16 charged defects by a mean 0.02 eV (1.5% of their mean size) and at most 0.08, and 12 shifts at 6 neutral ones by a mean 0.04 eV (6%) and at most 0.15, at a deep defect in silicon. A cutoff of 600 eV with harder PAW files for the light elements moved 20 shifts by a mean 0.01 eV (0.7%). Like atoms' core levels in the perfect cells differ by up to 0.04 eV, and mostly by under 0.01, so a shift of under 0.1 eV means little. Searching 61 defects again, with three times the random moves, found a lower state at 7 of their 183 stable charges (4%).", "notes": ["H has no core level.", "With one k-point, atoms that should be alike beside a deep defect in silicon can differ in their places and shifts, and the most shifted of them is the one given. This host's narrow gap probably gives it the same error.", "In our tests on a few gas molecules, the frozen core of this PAW file for P made P 2p shifts about 8% larger than all-electron ΔSCF's in PySCF."], "lines": [{"line": "P 2p", "atom": "P1", "which": "the defect's own P", "neighbours_in_r²SCAN": "3 Ge at 2.38 Å", "Bader_charge_in_r²SCAN_e": -0.56, "against": "the line of P_Ge(+1) in the same crystal", "note": "With the hole in the reference the lowest empty level lies only 0.19 eV in PBEsol above the highest filled one, at this k-point. So some charge may have fallen towards that hole, or another final state may lie close by, and this shift is less sure.", "shift_eV": {"r²SCAN": -1.03, "HSE06": -1.04, "PBEsol": -0.93}, "agreement_between_methods": "The three methods agree on the sign. They span 0.11 eV, or 11% of their mean size.", "parts_in_r²SCAN_eV": {"initial_state": -1.1, "screening": 0.07}, "alignment_and_images_included_in_r²SCAN_eV": -0.15, "reference_sites_in_r²SCAN": [{"neighbours": "4 Ge at 2.42 Å", "Bader_charge_e": -0.59}]}, {"line": "Ge 2p", "atom": "Ge3", "which": "the Ge whose bonds the defect changes most, or one of several such, which is on or near a site of its own, 1.6 Å from the nearest part of the defect", "neighbours_in_r²SCAN": "1 H at 1.60 Å, 3 Ge at 2.42 Å and 1 P at 3.11 Å", "Bader_charge_in_r²SCAN_e": 0.28, "against": "the line of Ge in the perfect crystal", "shift_eV": {"r²SCAN": -0.24, "HSE06": -0.24, "PBEsol": -0.24}, "agreement_between_methods": "The three methods agree on the sign. They span 0.00 eV, or 0% of their mean size.", "parts_in_r²SCAN_eV": {"initial_state": -0.31, "screening": 0.07}, "alignment_and_images_included_in_r²SCAN_eV": 0.0, "reference_sites_in_r²SCAN": [{"neighbours": "4 Ge at 2.45 Å", "Bader_charge_e": 0.0}]}, {"line": "Ge 2p", "atom": "Ge5", "which": "of the Ge at and around the defect, the one with the largest positive initial-state shift, which is on or near a site of its own, 2.4 Å from the nearest part of the defect", "neighbours_in_r²SCAN": "1 P at 2.38 Å and 3 Ge at 2.45 to 2.47 Å", "Bader_charge_in_r²SCAN_e": 0.17, "against": "the line of Ge in the perfect crystal", "shift_eV": {"r²SCAN": 0.25, "HSE06": 0.26, "PBEsol": 0.22}, "agreement_between_methods": "The three methods agree on the sign. They span 0.04 eV, or 16% of their mean size.", "parts_in_r²SCAN_eV": {"initial_state": 0.22, "screening": 0.03}, "alignment_and_images_included_in_r²SCAN_eV": 0.0, "reference_sites_in_r²SCAN": [{"neighbours": "4 Ge at 2.45 Å", "Bader_charge_e": 0.0}]}], "structure_in_r²SCAN": {"shape": "One P lies on a 4-fold site of Ge, with 3 Ge at 2.38 Å. One H lies between the sites, with 1 Ge at 1.60 Å. Those two atoms are 4.71 Å apart.", "largest_force_eV_per_Å": 0.03, "triplet_above_the_closed_shell_at_this_structure_and_k_point_eV": 0.68, "references": {"P_Ge(+1)": "One P lies on a 4-fold site of Ge, with 4 Ge at 2.42 Å."}, "primitive_cell_Å": ["0.0000 2.8289 -2.8289", "-2.8285 -2.8288 0.0000", "0.0000 2.8289 2.8289"], "supercell_matrix": [[3, 6, 3], [3, 0, 3], [3, 0, -3]], "nearest_image_Å": 17}, "run_times": ["r²SCAN relaxation in VASP, with core levels and a triplet's single point, 2 runs (216 to 217 atoms): 901 to 1,242 s each on 16 vCPUs (AMD EPYC).", "r²SCAN relaxation of the perfect cell in VASP, with core levels (216 atoms): 403 s on 16 vCPUs (AMD EPYC).", "r²SCAN single point in VASP, and its Bader charges in critic2, 3 runs (216 to 217 atoms): 715 to 1,223 s each on 16 vCPUs (AMD EPYC).", "r²SCAN single points without a core hole and with each, in VASP, from a semilocal warm-up, 5 runs (216 to 217 atoms): 626 to 1,184 s each on 16 vCPUs (AMD EPYC, Intel Xeon).", "HSE06 single point without a core hole, in VASP, from a semilocal warm-up, 6 runs (216 to 217 atoms): 1,335 to 2,029 s each on 16 vCPUs (AMD EPYC, Intel Xeon).", "HSE06 single point with a core hole, in VASP, from a semilocal warm-up, 5 runs (216 to 217 atoms): 1,588 to 2,432 s each on 16 vCPUs (AMD EPYC).", "PBEsol single points without a core hole and with each, in VASP, from a semilocal warm-up, 5 runs (216 to 217 atoms): 379 to 645 s each on 16 vCPUs (AMD EPYC).", "PBEsol single point without a core hole, in VASP, from a semilocal warm-up (216 atoms): 180 s on 16 vCPUs (AMD EPYC)."]}